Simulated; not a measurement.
{"formula": "Y6SnSe4", "space_group": "Cmcm", "property": "magnetic ground state among collinear orders", "method": {"name": "r²SCAN+rVV10", "program": "dft", "known_error": "On metals with no moment on V to Ni or in an f shell in our tests, it told rightly whether a magnet has a net moment or is an antiferromagnet in 4 of 7, gave moments to 7 of 18 that have no magnetic order, and made weak magnets' moments several times too large. Its competing phases and elements may have used any of our builds. Put on one zero, their energies agreed within 0.13 meV per atom in nine of ten, but about one magnetic run in fifty ended in another state."}, "notes": ["The moments are spins alone, and a site's is that within a sphere whose radius is about 0.4 of its atom's shortest bond.", "A label such as Y2 counts that element's sites, in the structure's order.", "The values with spin–orbit coupling rest on a further run, with no atom moved and the spins started along c. All the others leave it out."], "caution": "Some of these results are doubtful; see the notes after them.", "values": {"magnetic_order": "ferromagnetic", "kind_of_order_is_decided_in_this_method": false, "net_moment_μB_per_formula_unit": 0.91, "magnetisation_T": 0.038, "site_moments_μB": {"Y2": 0.05, "Y3": 0.06, "Y4": 0.08}, "spin_polarisation_at_fermi_level_percent": -11, "with_spin_orbit": {"net_spin_moment_μB_per_formula_unit": 1.0}, "without_it_on_the_same_k_points": {"net_spin_moment_μB_per_formula_unit": 1.0}, "list_of_orders": [{"order": "parallel spins", "energy_meV_per_magnetic_atom": 0}, {"order": "no moments", "energy_meV_per_magnetic_atom": 4.1}]}, "structure": {"cell": {"a": 4.124, "b": 13.2, "c": 20.532}, "sites": [["Y", "4a", 0, 0, 0], ["Y", "4c", 0, 0.1614, 0.25], ["Y", "8f", 0, 0.2667, 0.5959], ["Y", "8f", 0, 0.4516, 0.1639], ["Sn", "4c", 0, 0.8322, 0.25], ["Se", "8f", 0, 0.0894, 0.1229], ["Se", "8f", 0, 0.3588, 0.0369]], "relaxed_in": "r²SCAN+rVV10", "starting_structure": "a calculated one from the Alexandria database"}, "ground_state": {"method": "r²SCAN+rVV10", "program": "dft", "energy_above_hull_meV_per_atom": 8}, "notes_on_the_results": {"notes": ["By their coarse meshes of k-points, the list's energies can be several meV off.", "The polarisation is averaged over about 0.1 eV, and is negative since it favours the minority spin.", "The magnetic order is undecided, since the lowest states are too close to rank with confidence. One of them has no moments, and the values are for another. The pairs that Se bridges at over 140° are Y–Se–Y at 5.73 Å (174°) and 5.87 Å (179°). DFT often gives a metal weak moments that the real one lacks, so this one's may not be real.", "This is the lowest state found from nine collinear starts. The list's distances and energies, per magnetic atom, are from rougher runs with fewer k-points, on the structure relaxed from parallel spins. With the full k-points, and relaxed only where that promised a gain, the best other state lies 3.7 meV per magnetic atom higher. The atoms that count as magnetic here are 5/6 of the Y."]}}